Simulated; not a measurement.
{"formula": "CaPtSn", "space_group": "P-62m", "property": "orbital make-up of the electronic states", "method": {"name": "r²SCAN, with Löwdin's projections of the states", "program": "our DFT code", "known_error": "In our tests on 61 crystals, our DFT code and VASP agreed within 0.05 eV on a centre and 1 point on a share nine times in ten, but another choice of orbitals often changes a share by 10 to 60% of itself, and typically moves a centre by 0.1 eV, or by 0.3 for an early metal's d and 0.7 for a metal's p."}, "notes": ["Our DFT code projects the states on free atoms' orbitals, made orthogonal by Löwdin's method, and our own script averages over energy, so counts and shares are approximate.", "A shell's centre is the mean energy of the middle 80% of its filled states, over all its element's atoms, and its marks are the means around their 10% and 90% points. Its count includes its share of the bonds, so a formally empty shell has one too.", "Energies are from the Fermi level, and states are counted down to −12 eV, or −17 for Sn 5s and Sn 5p. A shell may have gaps between its marks, so its centre is a mean and needn't be a level. Weight in a distant band can pull a mark far out, and the centre too.", "Densities of states are of both spins, and are converged to about 5%, except beside narrow peaks and in dips. Those at the Fermi level are averaged over about 0.1 eV, so beside a steep edge they take in its tail.", "The rest of the states lies in shells that aren't named, such as most elements' outer s, or in no orbital, as between the atoms. Most metals' empty p shells aren't projected on, so their neighbours' counts and shares take in part of that weight.", "The empty d shell of Ca is projected on for the shares, and not for the counts.", "The d shell of Ca is wide enough to take in part of the neighbours' states, so its weight at the Fermi level can be too high.", "These states are calculated without spin–orbit coupling, which would split Pt 5d and Sn 5p."], "caution": "The crystal's structure or ground state is in some doubt; see the notes after the results.", "values": {"filled_shells": {"Pt 5d": {"electrons_per_atom": 9.3, "centre_eV": -3.32, "lower_mark_eV": -4.5, "upper_mark_eV": -2.1}, "Sn 5s": {"electrons_per_atom": 1.6, "centre_eV": -7.54, "lower_mark_eV": -9.7, "upper_mark_eV": -2.2}, "Sn 5p": {"electrons_per_atom": 3.1, "centre_eV": -3.01, "lower_mark_eV": -5.8, "upper_mark_eV": -0.5}}, "states_at_the_fermi_level_per_eV_per_atom": 0.4, "mean_states_per_eV_per_atom_in_ranges_from_the_fermi_level": {"−1.5 to 0 eV": 0.42, "−0.3 to 0 eV": 0.37, "0 to 0.3 eV": 0.45, "0 to 1.5 eV": 0.4}, "shares_at_the_fermi_level_percent": {"Sn 5p": 41, "Ca 3d": 26, "Pt 5d": 15, "Sn 5s": 2, "the rest": 16}, "states_at_the_fermi_level_per_eV_per_atom_of_its_element": {"Ca 3d": 0.3, "Pt 5d": 0.18, "Sn 5s": 0.021, "Sn 5p": 0.49}}, "structure": {"cell": {"a": 7.395, "c": 4.193}, "sites": [["Ca", "3f", 0.4088, 0, 0], ["Pt", "1a", 0, 0, 0], ["Pt", "2d", "1/3", "2/3", 0.5], ["Sn", "3g", 0.7448, 0, 0.5]], "relaxed_in": "r²SCAN", "starting_structure": "a calculated one from the Open Quantum Materials Database"}, "ground_state": {"method": "r²SCAN", "program": "our DFT code", "energy_above_hull_meV_per_atom": 42, "magnetic_order": "none"}, "notes_on_the_results": {"notes": ["Within 1.5 eV of the Fermi level the density of states, per eV and atom and averaged over about 0.1 eV, is highest (0.65) at +0.45 eV. It stays above half of that from −1.68 to +0.72 eV, which reaches beyond those 1.5 eV. Within 1.5 eV of the Fermi level it is lowest (0.26) at +1.05 eV.", "The remaining notes are on the crystal's structure and ground state.", "The crystal lies 42 meV per atom above another structure of this formula, one from the Materials Project in space group Pnma."]}, "run_times": {"this_property": ["Our DFT code, r²SCAN single point with density of states, 2 runs (9 atoms, 324 k-points, 1,600-point k-mesh for the density of states): 31 to 35 s each on 16 vCPUs (Intel Xeon).", "Of these, the runs added for the analysis of the shells (methods run: r²SCAN) used 9.3 vCPU-minutes.", "Of these, the runs added for the analysis of the Fermi level (methods run: r²SCAN) used 8.3 vCPU-minutes.", "A calculation may also rest on runs that weren't added for it."]}}